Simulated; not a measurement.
{"formula": "Re", "space_group": "P6_3/mmc", "property": "relaxed structure and ground state", "method": {"name": "r²SCANh", "program": "dft", "in_general": "The crystal is relaxed with density functional theory in a plane-wave PAW code, using r²SCANh, a hybrid of r²SCAN with a tenth of exact exchange, with spin. DFT starts from a learned potential's guess (PET-MAD or PET-OMat) where that lies near the starting structure, and from the starting structure too where the guess goes far. A few collinear magnetic orders are tried wherever a moment survives, and the relaxation keeps the starting symmetry unless such an order lowers it. All this is at 0 K, for perfectly ordered crystals, without zero-point energy, spin–orbit coupling, a Hubbard U or long-range dispersion forces. Here r²SCAN relaxes each crystal first and searches its magnetic orders. r²SCANh then relaxes it again on a coarser k-mesh, and its energy is corrected to the usual mesh by the change that r²SCAN shows between the two. That leaves an error of about 2 meV per atom in an insulator, and up to 20 in a metal. Where both functionals give a crystal no moments and a gap of over 0.15 eV, and r²SCAN shows that the coarser mesh displaces its structure, that is corrected in the same way."}, "notes": ["r²SCANh began from r²SCAN's result, and ran on a coarser k-mesh. Its energy is corrected to the usual mesh by the change that r²SCAN shows between the two, which in a metal leaves it uncertain by 5 to 20 meV per atom."], "values": {"volume_Å3_per_atom": 14.58, "density_g_per_cm3": 21.21, "formation_energy_eV_per_atom": 0.0, "band_gap_eV": 0.0, "magnetic_order": "none"}, "structure": {"cell": {"a": 2.75, "c": 4.454}, "sites": [["Re", "2c", "1/3", "2/3", 0.25]], "relaxed_in": "r²SCANh", "starting_structure": "a measured one from the Crystallography Open Database", "before_relaxation": {"space_group": "P6_3/mmc", "cell": {"a": 2.761, "c": 4.458}, "sites": [["Re", "2c", "1/3", "2/3", 0.25]]}}, "measured": ["Measured at an unlisted temperature: a = 2.761 Å and c = 4.458 Å (Wyckoff, Crystal Structures, volume 1, 1963; COD 9008512). The relaxed volume is 0.9% smaller."], "notes_on_the_results": {"notes": ["Relaxed Re: space group P6_3/mmc, 2 atoms in the primitive cell, 14.58 Å³ per atom, 21.21 g/cm³", "Neighbours: Re has 12 Re (6 at 2.73 and 6 at 2.75 Å) [anticuboctahedron].", "Formation energy: 0.000 eV per atom, from hcp Re (space group P6_3/mmc).", "Magnetism: no moments. No lower state with moments came from a search in r²SCAN, or from a start with high spins in r²SCANh.", "r²SCAN had relaxed the crystal to 14.70 Å³ per atom.", "Band gap (r²SCANh): none, so it is a metal."]}, "run_times": {"this_calculation": ["r²SCAN single point, 5 runs (2 atoms): from 1 s (2,250 k-points, light settings) to 6 s (2,250 k-points, spin-polarised, light settings) on 4 vCPUs, summing to 16 s.", "r²SCAN relaxation, 2 runs (2 atoms, 4 steps): 8 s (3,564 k-points) and 16 s (8,640 k-points) on 4 vCPUs (AMD EPYC).", "r²SCANh single point, 3 runs (2 atoms, 1,764 k-points): from 28 s to 58 s (spin-polarised) on 16 vCPUs (AMD EPYC), summing to 2.3 min.", "r²SCANh relaxation (2 atoms, 1,764 k-points, 5 steps): 2.6 min on 16 vCPUs (AMD EPYC).", "Together these used 81 vCPU-minutes."]}}